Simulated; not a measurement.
{"formula": "La4ZrN5", "space_group": "I4", "property": "optical response and colour of a metal", "method": {"name": "r²SCAN", "program": "dft", "known_error": "In our tests on 21 metals, its reflectance near 633 nm missed the measured one by 4 percentage points in the median, but by 19 to 28 in copper, TiN and AuAl₂, and in an earlier test by 38 in VN."}, "notes": ["The spectrum is that of independent particles, without local fields or spin–orbit coupling. The free electrons' damping isn't calculated, but taken as 0.1 eV. The transitions between bands are smeared by 0.1 eV, and their lifetimes, which would smooth peaks and dips, are left out.", "A reflectance is a flat surface's at normal incidence, and the colour is that of its mirror reflection in daylight. They and ε are means over polarisations. The film is free-standing and has that mean ε, and the sunlight is AM1.5G. The sphere is far smaller than the wavelength, and a value for a range is a mean over photon energy.", "r²SCAN misplaces the f levels of La, so the transitions from or to them are unreliable.", "The lowest plasmon is taken as the first energy at which ε₁ rises through zero with an ε₂ under 2, or under 5 if that zero is sharp. The strongest peak of energy loss can lie far higher."], "structure": {"cell": {"a": 8.08, "c": 5.281}, "sites": [["La", "8c", 0.1062, 0.2998, 0], ["Zr", "2a", 0, 0, 0.4601], ["N", "2a", 0, 0, 0.0699], ["N", "8c", 0.0907, 0.2699, 0.5005]], "relaxed_in": "r²SCAN", "starting_structure": "a calculated one from the Alexandria database"}, "values": {"unscreened_plasma_energy_of_free_electrons_eV": 2.8, "least_unscreened_plasma_energy_over_polarisations_eV": 2.59, "polarisation_of_plasmon_and_onset": "along c", "lowest_plasmon_eV": 1.19, "interband_onset_eV": null, "width_of_clear_window_above_plasmon_eV": 0.64, "reflectance_percent": {"450 nm": 25, "550 nm": 23, "633 nm": 21, "650 nm": 20}, "permittivity_at_633_nm": {"ε1": 6.5, "ε2": 2.2}, "interband_ε2": {"0.5 eV": 12, "0.75 eV": 2.9, "1 eV": 2.4, "1.25 eV": 1.1, "1.5 eV": 1.1, "2 eV": 2.2, "3 eV": 4.2, "5 eV": 7.5}, "colour_CIELAB": {"L*": 55, "a*": -1, "b*": -4, "C*": 4}, "sunlight_absorbed_by_an_opaque_piece_percent": 71, "daylight_through_a_10_nm_film_percent": 69, "width_of_hyperbolic_range_eV": 0.0, "absorption_of_a_small_sphere_in_water_um2_per_um3": {"400 to 700 nm": 6.8, "700 to 1350 nm": 13}, "mean_interband_ε2_from_800_to_2500_nm": 2.7}, "ground_state": {"method": "r²SCAN", "program": "dft", "energy_above_hull_meV_per_atom": 19, "magnetic_order": "none"}, "notes_on_the_results": {"notes": ["The free electrons' plasma energy is 2.80 eV (2.6 across c and 3.2 along c). The plasmon is given for light polarised along c, where the crystal conducts best. With the transitions between bands, the lowest plasmon lies at 1.19 eV, where that polarisation's ε₁ rises through zero and ε₂, with the free electrons' part, is 0.87. By axis, the lowest plasmons are: none under 8 eV (a zero at 1.21 eV is too damped) across c and 1.19 eV along c.", "For light polarised along c, the ε₂ of the transitions between bands is already over 1 at 0.3 eV, the lowest energy that is looked at, so no onset is given. But it falls under 1 higher up. Counting only energies below 5 eV, it stays there longest from 0.90 eV, and that stretch ends at 1.83 eV. It stays under 1 from the plasmon up to 1.83 eV, which is a clear window of 0.64 eV.", "Between 0.5 and 5 eV, a small sphere of it in water absorbs with its most prominent peak at 1.01 eV, where its cross-section for each volume is 39 μm² per μm³ and ε is −3.4 + 1.5i for the polarisation that absorbs most. The sphere's plasmon needs ε₁ near −3.5 and a small ε₂."]}, "run_times": {"this_property": ["r²SCAN single point with independent-particle optics (10 atoms, 360 k-points, 147 bands, k·p interpolation between the k-points): 2.2 min on 4 vCPUs (AMD EPYC)."]}}